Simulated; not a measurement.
{"formula": "HfGe2", "space_group": "Cmcm", "property": "plasma frequency and Fermi velocity", "method": {"name": "r²SCAN", "program": "The DFT code and BoltzTraP2 26.3.1", "known_error": "In our tests on 28 metals, its plasma frequencies missed the measured ones by 13% in the median and were mostly too high, most of all in the magnets Fe and FeSn, at 1.7 and 2.6 times the measured."}, "notes": ["BoltzTraP2 interpolated the bands from 2080 irreducible k-points. The sums over the Fermi surface are at 300 K, without spin–orbit coupling. The plasma frequency is Drude's, unscreened. All electrons are taken to have one mean free path λ, which isn't calculated. Correlations that make electrons heavier are left out."], "structure": {"cell": {"a": 3.788, "b": 15.047, "c": 3.746}, "sites": [["Hf", "4c", 0, 0.1065, 0.25], ["Ge", "4c", 0, 0.4409, 0.25], ["Ge", "4c", 0, 0.7498, 0.25]], "relaxed_in": "r²SCAN", "starting_structure": "a measured one from the Crystallography Open Database"}, "values": {"plasma_frequency_eV": 3.82, "rms_fermi_velocity_1e5_m_per_s": 6.12, "resistivity_times_mean_free_path_1e-16_ohm_m2": 22.8, "lowest_plasma_frequency_eV": 2.46, "highest_plasma_frequency_eV": 4.43, "resistivity_times_mean_free_path_along_best_axis_1e-16_ohm_m2": 16.7, "resistivity_times_mean_free_path_along_worst_axis_1e-16_ohm_m2": 45.4}, "ground_state": {"method": "r²SCAN", "program": "dft", "energy_above_hull_meV_per_atom": 0, "magnetic_order": "none"}, "notes_on_the_results": {"notes": ["The plasma frequency is 4.43 eV along c, 4.24 along a and 2.46 along b, with a root mean square of 3.82.", "The resistivity times λ is 16.7 × 10⁻¹⁶ Ω m² along c, 20.0 along a and 45.4 along b, with a harmonic mean of 22.8."]}, "run_times": {"this_property": ["r²SCAN single point with band energies (6 atoms, 448 k-points, bands at 132 k-points): 20 s on 4 vCPUs (AMD EPYC).", "r²SCAN single point with band energies, 6 runs (6 atoms, 448 k-points): from 7 s (bands at 320 k-points) to 22 s (bands at 2,080 k-points) on 16 vCPUs (AMD EPYC), summing to 76 s.", "BoltzTraP2, band interpolation and Boltzmann transport, 4 runs (6 atoms, 4 bands): from 7 s (308 irreducible k-points) to 34 s (2,080 irreducible k-points) on 4 vCPUs (AMD EPYC), summing to 58 s.", "Together these used 25 vCPU-minutes."]}}